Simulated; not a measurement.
{"formula": "BiCm3Ru4O14", "space_group": "C2", "property": "relaxed structure and formation energy", "method": {"name": "r²SCAN", "program": "dft", "known_error": "On compounds of Pa to Cm in our tests, with or without rVV10, it missed over 50 measured formation enthalpies by 0.07 to 0.08 eV per atom and 147 volumes by 2.2% on average."}, "notes": ["DFT took every step of the relaxation. No distortion of lower symmetry was looked for, except any that an order of spins or orbitals brings, so the crystal may be unstable against one.", "The values with spin–orbit coupling rest on a further run, with no atom moved and the spins started along c. All the others leave it out. With Pa to Cm we haven't tested the coupling's effect on the formation energy against measurement, and it can differ much between functionals and between programs.", "The hull is built from a list of measured and predicted phases of these elements, in the same method. Most of those were relaxed by a learned potential and then loosely by DFT, which in a few left the potential's cell as it was.", "In our tests the cohesive energies of 22 transition metals missed by 0.4 eV per atom on average, and a compound carries its elements' errors in proportion.", "In our tests the cohesive energies of Th to Cm missed by up to 1 eV per atom.", "Without spin–orbit coupling, which lowers free atoms of Tl, Pb, Bi and Po, the cohesive energy is too high.", "The density takes Cm's mass number as 247.", "A label such as Cm1 counts that element's sites, in the structure's order.", "Nearly all the compounds of Cm from which the hull is built are copies of like elements' compounds, so a missing competing phase is likelier than usual.", "Curium has no stable isotope, so this crystal is radioactive.", "Its gap is called direct or indirect in the zone of the magnetic cell, which is twice as large as the crystal's primitive cell and folds its bands.", "The magnetic orders were compared without spin–orbit coupling, which is strong on Ru, and can change which is lowest.", "r²SCAN can choose the wrong magnetic order, or give one to a crystal that really has none."], "caution": "Some of these results are doubtful; see the notes after them.", "values": {"formation_energy_eV_per_atom": -2.017, "energy_above_hull_meV_per_atom": 10, "cohesive_energy_eV_per_atom": 5.59, "band_gap_eV": 0.14, "gap_is_direct": false, "least_direct_gap_eV": 0.28, "density_g_per_cm3": 9.47, "volume_Å3_per_atom": 12.57, "magnetic_order": "antiferromagnetic", "kind_of_order_is_decided_in_this_method": true, "net_moment_μB_per_formula_unit": 0.0, "formation_energy_with_spin_orbit_eV_per_atom": -1.987, "band_gap_with_spin_orbit_eV": 0.14, "dimensions_of_bonding": 3, "is_polar": true, "nearest_neighbours_Å": {"Ru–O": 1.98, "Bi–O": 2.24, "Cm–O": 2.24}, "neighbours": {"Bi": "8 O at 2.24 to 2.71 Å", "Cm1 and Cm2": "8 O at 2.24 to 2.59 Å", "Ru1, Ru2 and Ru3": "6 O at 1.98 to 2.03 Å [RuO₆ octahedron, angles 81 to 98°]", "O1, O3 and O4": "2 Ru at 2.00 to 2.03 Å (129 to 131° apart) and 2 Cm at 2.50 to 2.56 Å", "O2 and O7": "2 Ru at 2.00 to 2.03 Å (131 to 132° apart), 1 Bi at 2.38 to 2.56 Å and 1 Cm at 2.54 to 2.59 Å", "O5": "3 Cm at 2.24 Å and 1 Bi at 2.24 Å", "O6": "2 Ru at 1.98 and 1.99 Å (132° apart), 1 Cm at 2.47 Å and 1 Bi at 2.71 Å"}, "shortest_distances_of_other_pairs_Å": {"Bi–Ru": 3.53, "Cm–Ru": 3.59, "Bi–Cm": 3.62, "Ru–Ru": 3.63, "Cm–Cm": 3.64}, "lowest_mixture_of_other_formulas": [{"formula": "Cm5Ru2O12", "space_group": "C2/m", "share_of_atoms": 0.518, "formation_energy_eV_per_atom": -2.798, "structure_is_by_analogy": true}, {"formula": "RuO2", "space_group": "P4_2/mnm", "share_of_atoms": 0.361, "formation_energy_eV_per_atom": -1.193, "structure_is_from": "the Materials Project"}, {"formula": "Bi2O3", "space_group": "P2_1/c", "share_of_atoms": 0.114, "formation_energy_eV_per_atom": -1.284, "structure_is_from": "the Materials Project"}, {"formula": "Ru", "share_of_atoms": 0.007}], "energy_above_that_mixture_meV_per_atom": 10}, "structure": {"cell": {"a": 12.625, "b": 7.329, "c": 7.298, "beta": 124.98}, "sites": [["Bi", "2a", 0, 0, 0], ["Cm", "2b", 0, 0.9751, 0.5], ["Cm", "4c", 0.2458, 0.7282, 0.9994], ["Ru", "2a", 0, 0.4816, 0], ["Ru", "2b", 0, 0.4762, 0.5], ["Ru", "4c", 0.2492, 0.7272, 0.497], ["O", "4c", 0.0809, 0.4779, 0.8307], ["O", "4c", 0.1231, 0.2704, 0.1693], ["O", "4c", 0.1253, 0.272, 0.5825], ["O", "4c", 0.1248, 0.6862, 0.5831], ["O", "4c", 0.1256, 0.9828, 0.8745], ["O", "4c", 0.1271, 0.6791, 0.1713], ["O", "4c", 0.1714, 0.9778, 0.4215]], "relaxed_in": "r²SCAN", "before_relaxation": {"source": "a guess, made by putting other elements into another crystal's structure, with its cell estimated from like compounds, by learned potentials and a fit to DFT's volumes", "space_group": "R-3m", "cell": {"a": 7.318, "c": 17.779}, "sites": [["Bi", "3a", 0, 0, 0], ["Cm", "9d", 0.5, 0, 0.5], ["Ru", "3b", 0, 0, 0.5], ["Ru", "9e", 0.5, 0, 0], ["O", "6c", 0, 0, 0.1271], ["O", "18h", 0.1369, 0.8631, 0.693], ["O", "18h", 0.1378, 0.8622, 0.4442]]}}, "notes_on_the_results": {"notes": ["The crystal's relaxation began in space group R-3m with 22 atoms in the primitive cell, and didn't keep that symmetry.", "Through its 8 O, Bi shares edges with 6 Cm and 6 Ru. Through its 8 O, each Cm shares edges with 2 Bi, 4 Cm and 6 Ru. Through their 6 O, Ru1 and Ru3 each share edges with 2 Bi and 4 Cm, and corners with 6 Ru (Ru–O–Ru 129 to 132°). Through its 6 O, Ru2 shares edges with 6 Cm, and corners with 6 Ru (Ru–O–Ru 129 to 131°).", "The formation energy is relative to rhombohedral Bi, antiferromagnetic distorted double hcp Cm, hcp Ru and O₂ molecules.", "Another structure of this formula, one built by analogy with a form of Sm₃BiRu₄O₁₄, in space group R-3m, lies 2 meV per atom above the crystal, which counts as a tie, and has nearly the same volume.", "Spin–orbit coupling changes the gap by at most a third, and on average narrows the direct gaps by under a third of the least one, so the bands are taken not to be inverted by it. Its band edges weren't searched for again with spin–orbit coupling, so its gap with that may be too wide.", "Without a U, the gap in r²SCAN of a compound with moments on an open d shell can be several times too narrow."]}, "run_times": {"relaxation_and_ground_state": ["r²SCAN single point (22 atoms, 50 k-points, spin-polarised): 99 s on 4 vCPUs (Intel Xeon).", "r²SCAN single point, 30 runs (spin-polarised): from 28 s (22 atoms, 5×5×5 k-mesh, light settings) to 21 min (44 atoms, 216 k-points) on 16 vCPUs (Intel Xeon), summing to 66 min.", "r²SCAN relaxation, 4 runs (spin-polarised): from 2.7 min (22 atoms, 5×5×5 k-mesh, 7 steps) to 22 min (44 atoms, 72 k-points, 15 steps) on 16 vCPUs, summing to 34 min.", "r²SCAN single point with band energies, 3 runs (44 atoms, spin-polarised): from 2.5 min (24 k-points, bands at 13 k-points) to 16 min (216 k-points, bands at 95 k-points) on 16 vCPUs (Intel Xeon), summing to 33 min.", "r²SCAN+SOC single point with band energies (44 atoms, 24 k-points, bands at 13 k-points): 21 min on 16 vCPUs (Intel Xeon).", "Together these used 41 vCPU-hours."]}}